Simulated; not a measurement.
{"formula": "RbGdHgTe3", "space_group": "Cmcm", "property": "band gap", "method": {"name": "HSE06, without phonons or spin–orbit coupling, but for the values that name the coupling", "program": "dft", "known_error": "In our tests on 150 semiconductors to which it gave 1 to 4 eV, HSE06 missed the measured gap by 0.3 eV on average, and was up to about 1 eV too narrow in ionic ones."}, "notes": ["Whether the gap is direct is judged in the zone of the magnetic cell, which is twice as large as the crystal's primitive cell and folds its bands.", "That is with the moments along c, and is only an estimate, since a magnet's band edges may be other states in the two methods.", "The remaining notes are on the crystal's structure and ground state.", "r²SCAN+rVV10 can choose the wrong magnetic order, or give one to a crystal that really has none."], "caution": "The crystal's structure or ground state is in some doubt; see the notes after the results.", "values": {"band_gap_eV": 1.67, "gap_type": "direct", "least_direct_gap_eV": 1.67, "band_gap_with_spin_orbit_eV": 1.46}, "structure": {"cell": {"a": 4.493, "b": 15.967, "c": 11.765}, "sites": [["Rb", "4c", 0, 0.2464, 0.25], ["Gd", "4a", 0, 0, 0], ["Hg", "4c", 0, 0.5422, 0.25], ["Te", "4c", 0, 0.928, 0.25], ["Te", "8f", 0, 0.3676, 0.547]], "relaxed_in": "r²SCAN+rVV10", "starting_structure": "a calculated one from the Open Quantum Materials Database"}, "ground_state": {"method": "r²SCAN+rVV10", "program": "dft", "energy_above_hull_meV_per_atom": 0, "band_gap_eV": 1.29, "band_gap_with_spin_orbit_eV": 1.09, "magnetic_order": "antiferromagnetic"}, "notes_on_the_results": {"notes": ["The gap with spin–orbit coupling is HSE06's, less the 0.21 eV that the coupling takes from the gap in r²SCAN+rVV10 on this structure.", "The remaining notes are on the crystal's structure and ground state.", "The ground state's band edges weren't searched for again with spin–orbit coupling, so its gap with that may be too wide."]}, "run_times": {"this_property": ["HSE06 single point with band energies (24 atoms, 8 k-points, bands at 5 k-points, spin-polarised): 38 s on 32 vCPUs (AMD EPYC).", "PBEsol+U single point (24 atoms, 4 k-points, spin-polarised): 9 s on 4 vCPUs (AMD EPYC).", "HSE06 single point (24 atoms, 8 k-points, spin-polarised): 25 s on 32 vCPUs (AMD EPYC).", "Together these used 34 vCPU-minutes."]}}